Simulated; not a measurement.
{"formula": "Ba2GeP2", "space_group": "P2_1/c", "property": "point defect", "of": {"defect": "P vacancy", "site": ["P", "4e", 0.2369, 0.5988, 0.6582]}, "method": {"name": "DD-RSH-CAM supercell at one k-point, with the atoms held where r²SCAN+rVV10 left them after a search in PBEsol, and corrected for its size", "program": "VASP 6.6.1, with our DFT code for the band gap and the permittivities, and pydefect 0.10.1 for the correction", "known_error": "Seven anion vacancies' levels were 0.2 eV from measured ones on average."}, "notes": ["Charges from +3 to −3 were calculated, in a supercell of 60 atoms whose images lie 9.5 Å apart. There, at one mean-value k-point, away from Γ, VASP relaxed 13 defect structures with PBEsol, and then, with r²SCAN+rVV10, the best at each charge that the defect held. A relaxation stops, often at its first step in the second functional, once it is predicted to gain under 4 meV more in the first or 8 meV in the second, and that gain is counted. One that runs out of steps may have up to 50 meV left. The size correction (after Kumagai and Oba) uses a static permittivity of 14.8 to 19.2 by axis. Of two sites it is on the one that is lowest at a charge of +3, by 0.06 eV in PBEsol. Its other charges were started only there, and on another site its levels may differ.", "VASP then ran DD-RSH-CAM on four of the defect's structures and on the perfect cell, with the atoms held. Those are the states that were stable in r²SCAN or might become so, and the hybrid hasn't tested any other charge. The valence-band top is the perfect cell's highest level, moved by r²SCAN's step from its k-point to the true top, and the gap of 1.0 eV is DD-RSH-CAM's by our DFT code. DD-RSH-CAM's share of exact exchange falls from 100% at short range to 11% at long range, which is the inverse of the crystal's electronic permittivity, and is half way between at 0.4 Å."], "caution": "Some of these results are doubtful; see the notes after them.", "values": {"host_band_gap_eV": 1.03, "stable_charges": [1, 0], "further_charges_may_be_stable": true, "transition_levels": [{"charges": "+1/0", "above_valence_band_eV": null, "below_conduction_band_eV": null}]}, "structure": {"cell": {"a": 8.561, "b": 9.536, "c": 7.493, "beta": 105.97}, "sites": [["Ba", "4e", 0.0077, 0.1427, 0.2611], ["Ba", "4e", 0.4805, 0.6628, 0.0993], ["Ge", "4e", 0.357, 0.0296, 0.9737], ["P", "4e", 0.2369, 0.5988, 0.6582], ["P", "4e", 0.2446, 0.096, 0.6726]], "relaxed_in": "r²SCAN+rVV10", "starting_structure": "a calculated one from the Materials Project"}, "ground_state": {"method": "r²SCAN+rVV10", "program": "our DFT code", "energy_above_hull_meV_per_atom": 0, "magnetic_order": "none"}, "notes_on_the_results": {"notes": ["As the Fermi level rises through the gap, the defect's charge seems to go from +1 to 0. (+1/0) isn't settled: at a charge of 0, the search for a trapped electron found only one that is spread over many atoms, whose depth this method can't give. It isn't known whether the defect can turn negative.", "Counting from the valence-band top, the study from r²SCAN+rVV10's energies, in HSE06's gap of 0.9 eV, has (+1/0) not settled.", "At a charge of +1, its nearest Ge (at first 2.29 Å away) moves about 0.2 Å inwards.", "These further numbers aren't settled. By DD-RSH-CAM's own states, at +1, 0, −1 and −2, (+1/0) lies 0.01 eV inside the conduction band. The energy of so spread an electron depends on the cell. At its one k-point, the perfect crystal's lowest empty level lies 0.39 eV above the conduction-band bottom, and the electron gains up to 0.16 eV by exchange with itself.", "The study in r²SCAN has these doubts, which the hybrid hasn't tested. A separate search, for the crystal's doping limits, found this defect lower, with a formation energy at the valence-band top of 1.44 eV at a charge of −1, though perhaps on another site. So a stable charge or a level may be missing or wrong here.", "The remaining notes are on the crystal's structure and ground state.", "At its size, the gap in r²SCAN+rVV10 is typically 20 to 40% too narrow, by our tests, and can be under half the real one."]}, "run_times": {"this_property": ["Our DFT code, r²SCAN DFPT permittivity and Born charges with their ground state (20 atoms, 40 k-points, further k-points of its own for the field's response): 2.7 min on 16 vCPUs (AMD EPYC).", "Our DFT code, RPA@r²SCAN dielectric matrix at one q-point with its ground state (20 atoms, 2 k-points, 2,453 empty bands, 100 eV screening cutoff): 3.5 min on 16 vCPUs (Intel Xeon).", "Our DFT code, DD-RSH-CAM single point (20 atoms, 36 k-points): 2.9 min on 32 vCPUs (Intel Xeon).", "Our DFT code, DD-RSH-CAM's screened stand-in single point with band energies (20 atoms, 36 k-points, bands at 2 k-points): 5.1 min on 32 vCPUs (Intel Xeon).", "Our DFT code, r²SCAN single point (20 atoms, 20 k-points): 18 s on 4 vCPUs (AMD EPYC).", "Our DFT code, r²SCAN single point (20 atoms, 72 k-points): 11 s on 16 vCPUs (AMD EPYC).", "Our DFT code, r²SCAN single point with band energies, 5 runs (20 atoms): from 12 s (36 k-points, bands at 4 k-points) to 28 s (40 k-points, bands at 103 k-points) on 16 vCPUs, summing to 95 s.", "Our DFT code, HSE06 single point with band energies (20 atoms, 36 k-points, bands at 2 k-points): 4.2 min on 32 vCPUs (Intel Xeon).", "Our DFT code, r²SCAN DFPT Γ-point phonons, permittivity and Born charges with their ground state (20 atoms, 40 k-points, further k-points of its own for the field's response): 3.3 min on 16 vCPUs (Intel Xeon).", "pydefect, finite-size charge corrections, 19 runs: 1 to 3 s each on 4 vCPUs, summing to 40 s.", "Its runs, timed or not, include those on the perfect crystal, and the semilocal search for the defect's structures."]}}